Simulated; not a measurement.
{"formula": "CdP2", "space_group": "Pna2_1", "property": "band gap's change with temperature", "method": {"name": "the non-adiabatic theory of Allen, Heine and Cardona, with r²SCAN's electrons and harmonic phonons from displaced atoms in a supercell, and a learned potential's thermal expansion", "program": "VASP 6.6.1, with our DFT code for the Born charges, the electronic permittivity and the expansion's effect on the gap; UPET 0.3.1 for the learned potentials; phonopy 4.13.0 to test the phonons; and our own scripts for the force constants, the longest polar waves, Fröhlich's estimate and the expansion", "known_error": "In our tests on tetrahedral group IV, III–V and II–VI semiconductors, 12 slopes near 300 K were typically 12% off measurement, mostly too gentle, and 15 zero-point shifts 40% off (most against the values in Miglio et al., arXiv:2011.12765), mostly too large in size, but other crystals may err far more: in LiH the method missed nearly all of the gap's measured fall from 0 to 300 K."}, "notes": ["Each shift, and each change of the cell, is from the static crystal, whose atoms are at rest. A band edge's shift is positive upward in energy. The edges' wave vectors are the ground state's, and a real or warm crystal may order its valleys otherwise. Excitons, spin–orbit coupling and the phonons' anharmonicity are left out.", "The thermal expansion is by the quasi-harmonic approximation to first order, in the learned potential PET-OMAD, on a structure that the potential relaxed and DFT didn't. Its strains are put on the cell that is given, and DFT gives their effect on the gap.", "Such potentials' expansions are typically 10 to 20% off measurement, and sometimes far more, and they often err on which axis expands more.", "The phonons were calculated in one supercell, of 48 atoms and with one wave vector for its electrons, and interpolated to a mesh of 8×14×18, with a correction for longer polar waves.", "The interpolation has the atoms' dipoles but not their quadrupoles, which overstates the piezoelectric coupling to sound, and can steepen the gap's fall by a few hundredths of a meV/K.", "Fröhlich's binding, αħω, is what the field of the polar phonons alone would give a carrier at its band edge, and is only for comparison. Its mass is the square of the mean of √m over directions and over the edge's bands, a polar phonon's energy from the edge.", "A band edge's k is in the reciprocal vectors of the cell that is given.", "The gap at 300 K is the ground state's gap plus the shift, so it has that gap's error.", "The remaining notes are on the crystal's structure and ground state.", "The gap in r²SCAN is typically 20 to 30% too narrow, by our tests."], "caution": "Some of these results are doubtful; see the notes after them.", "values": {"slope_at_300_K_meV_per_K": -0.45, "zero_point_shift_meV": -75, "shift_at_300_K_meV": -170, "change_from_0_to_300_K_meV": -95, "band_gap_at_300_K_in_r²SCAN_eV": 1.46, "by_vibrations_at_a_fixed_lattice": {"slope_at_300_K_meV_per_K": -0.44, "zero_point_shift_meV": -75, "shift_at_300_K_meV": -168}, "by_thermal_expansion": {"slope_at_300_K_meV_per_K": -0.01, "zero_point_shift_meV": -1, "shift_at_300_K_meV": -2}, "valence_edge_at_a_fixed_lattice": {"at": "a point near k = (0, 0, 0.22)", "slope_at_300_K_meV_per_K": 0.19, "zero_point_shift_meV": 29, "shift_at_300_K_meV": 70}, "conduction_edge_at_a_fixed_lattice": {"at": "a point near k = (0.5, 0.1, 0.08)", "slope_at_300_K_meV_per_K": -0.25, "zero_point_shift_meV": -45, "shift_at_300_K_meV": -98}, "frohlich_coupling": {"hole": 0.39, "electron": 0.36}, "frohlich_binding_meV": {"hole": 9, "electron": 9}, "frohlich_mass_m_e": {"hole": 0.62, "electron": 0.53}, "mean_electronic_permittivity": 8.8, "mean_static_permittivity": 10.7, "mean_polar_phonon_meV": 24, "mean_phonon_meV": 29, "rms_displacement_along_one_axis_pm": {"P": {"0 K": 4.9, "300 K": 9.2}, "Cd": {"0 K": 4.3, "300 K": 10.9}}, "volume_change_in_a_learned_potential_percent": {"0 K": 0.54, "300 K": 0.89}, "axes_change_at_300_K_in_a_learned_potential_percent": {"a": 0.06, "b": 0.15, "c": 0.68}}, "measured": ["Measured on CdP2 (phase not stated): band gap 1.93 eV (approximate).", "Measured on CdP2 (P43212): band gap 2.02 eV (single crystal, 293 K).", "Measured on CdP2 (tetragonal): electronic permittivity 8.1 (single crystal, in the basal plane, 300 K, infrared reflectivity oscillator fit)."], "structure": {"cell": {"a": 9.932, "b": 5.434, "c": 5.202}, "sites": [["Cd", "4a", 0.1521, 0.101, 0], ["P", "4a", 0.0065, 0.7259, 0.1488], ["P", "4a", 0.1201, 0.441, 0.3456]], "relaxed_in": "r²SCAN", "starting_structure": "a measured one from the Crystallography Open Database"}, "ground_state": {"method": "r²SCAN", "program": "our DFT code", "energy_above_hull_meV_per_atom": 0, "band_gap_eV": 1.63, "magnetic_order": "none"}, "notes_on_the_results": {"notes": ["A second learned potential, PET-MAD, gives its own expansion, likewise of a structure that it relaxed, which moves the gap by −1 meV at 0 K and −1 meV at 300 K, with a slope of −0.002 meV/K.", "Halving that mesh moves the shifts at 0 and 300 K by 6 and 4 meV, and the slope by 0.01 meV/K.", "The conduction edge's shift was taken 0.06 Å⁻¹ from it, at the nearest point that the sums' meshes hold, which makes it less sure.", "In VASP's runs for the vibrations, the gap between the wave vectors of the ground state's edges is 1.64 eV before any shift."]}, "run_times": {"this_property": ["Our DFT code, r²SCAN single point, 8 runs (12 atoms): from 7 s (75 k-points) to 31 s (144 k-points) on 4 vCPUs (AMD EPYC), summing to 2.6 min.", "Our DFT code, r²SCAN DFPT permittivity and Born charges with their ground state (12 atoms, 75 k-points, 144-point k-mesh for the field's response in a reduced basis): 2.0 min on 16 vCPUs (AMD EPYC).", "The learned potential PET-OMAD, relaxation, and quasi-harmonic phonons in supercells (12-atom unit cell): 96 s on 4 vCPUs (Intel Xeon).", "Our DFT code, r²SCAN single point with band energies, 12 runs (12 atoms, 36 k-points): from 11 s (bands at 1 k-point) to 32 s (bands at 27 k-points) on 4 vCPUs, summing to 4.2 min.", "The learned potential PET-MAD, relaxation, and quasi-harmonic phonons in supercells (12-atom unit cell): 2.4 min on 4 vCPUs (Intel Xeon)."]}}